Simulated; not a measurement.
{"formula": "Mg2Hf2Zr", "space_group": "I4/mmm", "property": "Bader charges", "method": {"name": "r²SCAN, with Bader's analysis of the density", "program": "our DFT code", "known_error": "In our tests on over 100 crystals, our DFT code's and VASP's mean charges of an element differed by 0.01 e in the median, and by about 0.3 e at most, in perchlorates, where our DFT code's match a calculation with all the electrons."}, "notes": ["A Bader charge is not an oxidation state: in a salt it's usually smaller, and in an alloy it also counts how the atoms share the space.", "Our own script averages the atoms' charges, and gives any maximum of the density on a bond between two like atoms of a non-metal or metalloid to those atoms.", "Electrons between the atoms, as in an electride, count as an atom's unless the density has a maximum there.", "The values leave out spin–orbit coupling."], "structure": {"cell": {"a": 3.167, "c": 22.275}, "sites": [["Mg", "4e", 0, 0, 0.2012], ["Hf", "4e", 0, 0, 0.4005], ["Zr", "2a", 0, 0, 0]], "relaxed_in": "r²SCAN", "starting_structure": "a calculated one from the Alexandria database"}, "values": {"mean_charges_e": {"Mg": 0.88, "Hf": -1.18, "Zr": 0.6}, "mean_basin_volumes_Å3": {"Mg": 12.8, "Hf": 33.6, "Zr": 18.9}}, "ground_state": {"method": "r²SCAN", "program": "our DFT code", "energy_above_hull_meV_per_atom": 49, "magnetic_order": "none"}, "run_times": {"this_property": ["Our DFT code, r²SCAN single point with Bader charges (5 atoms, 1,024 k-points): 20 s on 4 vCPUs (AMD EPYC)."]}}